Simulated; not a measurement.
{"material": "amorphous B₄₉N₂₇Si₁₈C₆ at 2.467 g/cm³", "nominal_atomic_percent": {"B": 49.0, "C": 6.0, "N": 27.0, "Si": 18.0}, "how_its_cells_were_made": "Learned potentials (NEPs) cooled 6 melts of about 100 atoms (starting temperature 3500 to 4000 K) at 7.6 to 30 K/ps, at the stated density. Of several coolings of each, the amorphous one of lowest energy was annealed by the learned potential PET-MAD. The amorphous ones were 5 from NEP89. VASP, in r²SCAN+rVV10 without spin, then relaxed each glass's atoms at 0 K. Springs hindered gas molecules from forming while it was hot. The density is an input. So fast a quench leaves far more dangling bonds than a real film has, and the composition may really crystallise or unmix.", "remarks": ["Some of these results are doubtful; see the notes after them."], "cell": "Number 1 of 5. One cell's values scatter about the glass's.", "atoms_in_the_cell": {"B": 49, "C": 6, "N": 27, "Si": 18}, "structure": {"method": "A learned potential's quench, last relaxed in r²SCAN+rVV10 by our DFT code.", "cubic_cell_side_angstrom": 10.0, "positions_angstrom": {"B": [[7.41, 3.26, 3.64], [0.81, 2.86, 8.14], [4.75, 5.88, 0.61], [9.42, 7.09, 4.99], [4.65, 0.21, 0.42], [3.16, 3.17, 6.1], [9.62, 8.38, 8.72], [0.16, 5.54, 4.54], [2.17, 4.25, 9.95], [2.02, 7.99, 1.67], [3.36, 9.44, 8.37], [0.93, 9.66, 4.1], [9.26, 6.69, 8.2], [9.86, 8.45, 3.94], [8.2, 7.49, 9.37], [3.51, 1.55, 1.95], [3.52, 7.24, 7.35], [4.07, 8.42, 4.89], [9.63, 5.25, 2.76], [6.14, 4.33, 3.11], [8.44, 6.42, 2.31], [8.47, 5.99, 3.93], [2.22, 1.01, 6.72], [0.89, 8.89, 2.53], [0.76, 0.5, 8.15], [0.45, 9.16, 0.11], [7.22, 4.85, 4.34], [6.75, 3.11, 2.07], [8.15, 3.34, 1.06], [0.97, 8.61, 7.15], [5.96, 7.3, 3.4], [6.85, 5.95, 2.96], [5.98, 0.94, 6.31], [6.18, 1.61, 1.78], [4.79, 2.13, 6.4], [5.68, 3.64, 8.4], [3.86, 4.4, 0.05], [6.79, 9.26, 1.22], [8.29, 7.86, 3.68], [4.44, 5.67, 8.9], [8.98, 4.17, 4.07], [9.98, 3.51, 2.54], [6.79, 2.46, 7.57], [4.08, 6.46, 4.85], [1.9, 0.38, 2.98], [9.32, 0.31, 4.14], [8.26, 7.23, 6.27], [6.83, 6.0, 8.04], [1.49, 2.93, 3.08]], "C": [[4.43, 7.41, 3.64], [8.16, 5.96, 7.19], [9.93, 4.18, 5.34], [2.07, 1.75, 2.11], [9.42, 2.5, 1.39], [3.17, 7.29, 5.81]], "N": [[4.2, 8.29, 8.18], [1.83, 2.89, 9.36], [1.7, 8.14, 0.29], [6.86, 8.3, 3.93], [3.38, 2.02, 7.12], [7.65, 3.1, 6.6], [0.66, 7.35, 8.09], [4.52, 3.4, 5.76], [4.75, 1.22, 1.52], [7.41, 8.44, 6.46], [9.7, 9.46, 7.62], [0.95, 1.72, 7.27], [6.85, 7.15, 8.95], [2.11, 9.64, 7.61], [9.73, 9.3, 1.48], [6.95, 0.95, 7.47], [1.18, 5.29, 9.98], [3.19, 6.14, 8.28], [9.81, 3.84, 8.19], [5.52, 9.07, 0.52], [5.67, 5.1, 8.16], [7.16, 0.56, 1.67], [4.54, 3.33, 9.32], [3.76, 0.5, 9.33], [8.66, 0.77, 5.31], [0.74, 0.53, 9.6], [8.08, 4.53, 0.24]], "Si": [[8.23, 9.92, 6.78], [6.09, 8.96, 5.4], [7.5, 2.05, 5.2], [8.85, 4.29, 6.78], [1.39, 8.02, 5.36], [1.81, 6.75, 9.26], [3.45, 6.68, 2.19], [5.3, 7.69, 9.5], [1.69, 5.03, 2.93], [6.61, 5.02, 1.16], [0.95, 1.86, 0.6], [2.8, 0.17, 4.79], [8.85, 0.8, 2.2], [8.41, 8.08, 1.27], [5.21, 4.74, 4.83], [3.41, 2.13, 8.86], [1.51, 3.34, 4.98], [9.51, 5.07, 9.4]]}}, "density": {"method": "It's an input.", "g_per_cm3": 2.47}, "pressure": {"method": "The static pressure at that density, in r²SCAN+rVV10 by our DFT code.", "known_error": "It was within 1.5 GPa of VASP's in 19 films. It depends on the quench, and isn't a prediction of a deposited film's stress.", "gpa": -1.2}, "thermal_conductivity": {"method": "Calculated by the harmonic theory of Allen and Feldman, in r²SCAN+rVV10 without spin, by our plane-wave PAW DFT code. That relaxed the cell's atoms again at its volume, to 0.003 eV/Å, and found its force constants by perturbation theory, at 500 eV and the k-point (¼, ¼, ¼). They were interpolated to 4×4×4 wavevectors. The long-ranged forces of the Born charges are left out in this cell, where the filled and empty levels at that k-point, which may be a defect's, lie within 0.5 eV, and the levels there are smeared by 0.05 eV. A mode's diffusivity sums its couplings to the others by the heat flux, and we gave that sum's delta function a Gaussian's standard deviation of 2 meV, which is four spacings of the lower half of the modes. The modes have Bose–Einstein statistics, and the structure is frozen at every temperature. Anharmonicity, the long free paths of sound waves, any electrons' heat and a film's interfaces are left out.", "known_error": "It failed its check, and can read far too low. For 17 films of silicon nitride, silicon and carbon at room temperature, it gave a median 0.7 of the measured value, and 0.4 to 1.0 for eight in ten. It told them apart no better than one constant does. Hydrogenated silicon came out at a third of the measured value, and a bulk diamond-like carbon at under a tenth. Three carbon films read 0.8 to 1.5 at room temperature, and 0.4 to 0.9 at 100 K.", "cautions": ["Some of these results are doubtful; see the notes after them."], "at_300_k_w_per_m_k": 1.16, "along_x_y_and_z_at_300_k_w_per_m_k": [1.28, 1.21, 0.981], "by_temperature_w_per_m_k": {"100 K": 0.424, "150 K": 0.686, "200 K": 0.891, "250 K": 1.04, "300 K": 1.16, "400 K": 1.31, "500 K": 1.39, "600 K": 1.45}, "notes_on_the_results": {"cautions": ["In this cell, halving or doubling the Gaussian changes the value at 100 K by 18%."]}}, "notes_on_the_results": {"remarks": ["1 of the 6 melts ended with crystallites or stacked layers, and is left out."]}, "run_times": ["r²SCAN+rVV10 relaxation, perturbation theory and Allen–Feldman sums in our DFT code (100 atoms): 386 s on 16 vCPUs (AMD EPYC)."]}